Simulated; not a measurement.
{"film": "hydrogenated amorphous silicon nitride (SiN:H) with 20% H", "guest": "Os", "charge": "0", "method": "Plane-wave PAW DFT in our DFT code, at Γ, in fixed periodic cells with one added atom of the guest. Many starts were proposed by a learned potential, and r²SCAN found every structure here, with a cutoff of 330 eV, coarse grids and a held total spin. Energies are single points at those structures, with a free spin and the program's search for lower electronic states, in r²SCAN, r²SCAN+rVV10 and PBEsol at 570 eV, and in HSE06 and DD-PBE0 at 510 eV. (The cutoffs are smooth, and the program's warnings quote their upper ends, 10% higher.) Another method may prefer another site, spin or path than r²SCAN's. DD-PBE0 is PBE0 with 1/ε∞ of exact exchange, here 0.28. A full shell with a wide gap was tested for a magnetic state only in r²SCAN. There is no spin–orbit coupling, and no thermal or zero-point term. A cell's highest filled and lowest empty Kohn–Sham levels are given where they lie at the guest, shifted for its images, which can put them outside the gap.", "cells": "The film is modelled by 5 periodic cells, with no surface, which were chosen from 12 for a low energy and a wide gap. Each was built from chosen groups, with no dangling bond, by Wooten, Winer and Weaire's bond switching on our own rough springs, at a chosen 2.5 g/cm³, so its chemistry is assumed, and a deposited film has more defects. The learned potential PET-MAD-S 1.6 then relaxed each, with or without a brief anneal, and kept whichever of 40 or more local disturbances lowered it, and r²SCAN+rVV10 relaxed it to zero stress. This record uses 4 of them. Once relaxed, the fourth has one twofold N.", "check_against_measurements": "This film and charge haven't been checked. In the method's main check, which it missed, singly charged ions' barriers in SiO₂ and As₂Se₃ were about a quarter too low. Six looser comparisons were from 56% too low to 31% too high, and four disputed or doubtful measurements were missed by factors of 2 to 9.", "known_errors": "Cells' barriers scatter by a median 21% of their mean. A missed chain leaves a barrier too high, and a missed site too low. Searched twice as hard from another seed, 11 barriers under 2.8 eV moved by a mean of 7% (37% at worst). Higher ones are usually too high: 11 moved by a mean of 12% (39% at worst), mostly downwards. The RPA, at r²SCAN's structures, differed from 113 full shells' barriers by a mean of 4%, and VASP's r²SCAN from 14 barriers by 1%. In cells four times as large, 9 barriers at charge +1 moved by a mean of 1.4%, and 3 other saddles weren't found again. Real films have rarer and deeper traps, and other defects, than a few small cells do.", "film_alone": {"atoms_in_a_cell": {"Si": 44, "N": 62, "H": 26}, "density_g_per_cm3": 2.55, "r²SCAN_permittivity_at_Γ_as_a_median_of_three_cells": {"static": 6.71, "optical": 3.53}, "gap_at_Γ_eV": {"r²SCAN": 4.3, "r²SCAN+rVV10": 4.19, "PBEsol": 3.71, "HSE06": 5.17, "DD-PBE0": 6.19}, "flaws_summed_over_these_cells": {"N with 4 bonds": 1, "N with 2 bonds": 1}}, "definitions": "A cell's barrier is the highest top on the lowest chain of hops found that takes the guest from its lowest site to a site at least 10 Å away, and counts from the lowest site. The search, in r²SCAN, pulled the guest from the low sites in many directions, ran elastic bands between some of them, converged the saddles that mattered, and relaxed to both sides of each. The other methods were run only at the first site and r²SCAN's one or two highest tops, so they can miss their own highest. It's that atom's own barrier, with no field and no other defect. The charge is the whole cell's, and the barrier has no correction for its images. The film's strain energy is that of its atoms as they stand, with the guest taken away, over the untouched film. Its lasting change compares the last site with the first, each emptied and relaxed. Two of the film's atoms count as bonded up to 0.33 Å over their covalent radii's sum, unless both are Si, Ge, B or P and they share two or more N, O or C neighbours. A bond is listed as broken or made only if their distance also changes by over 0.5 Å, and a metal's contacts with metals, Si or Ge aren't listed.", "this_charge's_mean_energy_over_the_stablest_at_mid-gap_eV": {"r²SCAN": 0.0, "HSE06": 0.0}, "mean_barrier_eV": {"r²SCAN": 5.16, "r²SCAN+rVV10": 5.13, "PBEsol": 5.01, "HSE06": 5.22, "DD-PBE0": 5.26}, "methods_spread_percent_of_r²SCAN's": 5, "methods_agree_on_the_cells'_order": false, "rates": {"about": "log₁₀ of the rate a second of such a move, from each method's mean barrier, with an assumed prefactor of 10¹³ a second, no field, and the film and the charge unchanged. An error of 0.2 eV is 1.5 powers of ten at 400 °C.", "100 °C": {"r²SCAN": -56.7, "r²SCAN+rVV10": -56.3, "PBEsol": -54.7, "HSE06": -57.5, "DD-PBE0": -58.0, "r²SCAN's_slowest_and_fastest_cells": [-73.3, -28.0]}, "400 °C": {"r²SCAN": -25.6, "r²SCAN+rVV10": -25.4, "PBEsol": -24.5, "HSE06": -26.1, "DD-PBE0": -26.4, "r²SCAN's_slowest_and_fastest_cells": [-34.8, -9.7]}}, "by_cell": {"cell 1": {"search": "540 pulls (243 of them drawing together atoms of the film that had lost a bond) and 18 bands met 376 sites and 47 converged saddles, in 30,577 force calls, of which the last 8,619 gained little or nothing.", "barrier_eV": {"r²SCAN": 5.01, "r²SCAN+rVV10": 4.93, "PBEsol": 4.62, "HSE06": 5.01, "DD-PBE0": 5.07}, "r²SCAN": {"lowest_site": {"film's_bonds_changed": {"broken": {"Si–H": 2, "Si–N": 1}}, "neighbours_Å": "H 1.60, H 1.61, H 1.96, N 2.00, Si 2.15", "guest's_Bader_charge_e": -0.71, "cell's_moment_μB": 0, "lowest_empty_level": {"over_the_film's_valence_edge_eV": 2.89, "share_on_the_guest": 0.32}, "film's_strain_energy_eV": 7.61, "atoms_within_3.6_Å_of_the_guest_xyz": "H -0.28 -1.07 1.16; H 1.55 0.43 -0.05; H -0.03 1.06 -1.65; N -1.58 -0.76 -0.97; Si -1.07 1.53 1.07; Si 1.45 0.12 1.85; Si -1.44 0.51 -2.08; H 1.78 0.95 -1.96; H -0.99 -2.71 -1.49; H 2.78 1.73 0.82; N -1.80 1.30 2.55; N -1.89 2.81 0.30; N 2.67 1.35 1.74; Si -3.21 -1.13 -0.76; N 2.45 -1.32 2.14; N 0.59 0.42 3.45; H -0.23 -1.95 2.93; H 1.75 -3.10 0.01"}, "highest_top": {"distance_from_the_lowest_site_Å": 9.5, "film's_bonds_changed_since_then": {"made": {"Si–N": 1}}, "neighbours_Å": "H 1.53, H 1.60, N 2.14, Si 2.46, N 2.56, Si 2.75", "guest's_Bader_charge_e": 0.35, "cell's_moment_μB": 0, "highest_filled_level": {"over_the_film's_valence_edge_eV": 1.53, "share_on_the_guest": 0.65}, "lowest_empty_level": {"over_the_film's_valence_edge_eV": 3.69, "share_on_the_guest": 0.46}, "film's_strain_energy_eV": 6.47, "atoms_within_3.6_Å_of_the_guest_xyz": "H -0.90 1.24 -0.06; H -0.58 -0.76 1.28; N 1.20 1.53 0.88; Si 2.29 0.85 -0.33; H 0.69 2.34 0.52; N 1.32 1.10 -1.90; H 0.54 -2.45 0.99; Si 0.32 -0.10 -2.72; N -1.38 -0.03 -2.42; N 2.77 -0.81 -0.23; Si -2.68 1.23 0.32; N -1.33 -2.71 -0.84; N 0.80 -1.73 -2.50; N -3.19 -0.30 -0.35; N -2.19 2.25 -1.13; H 0.63 -1.84 2.74; N -1.94 1.97 1.92; N 0.43 0.70 3.40; Si 1.43 1.86 2.63; H -1.83 -0.80 -2.92; H -2.43 -1.35 2.21; Si -2.89 -1.95 -0.72; H -1.29 -3.34 -0.04; Si 0.12 -3.12 -1.76"}, "hops": [{"top_eV": 3.01, "neighbours_at_the_top_Å": "H 1.60, H 1.63, N 2.13, N 2.25, N 2.36, Si 2.88", "next_site_eV": 2.13, "neighbours_there_Å": "H 1.60, H 1.61, N 2.21, N 2.22, N 2.28, N 2.56, Si 2.59", "guest_moves_Å": 3.1, "film's_largest_move_Å": 4.4, "lesser_sites_passed": 3}, {"top_eV": 4.18, "neighbours_at_the_top_Å": "H 1.57, H 1.58, H 2.04, N 2.17, H 2.29", "next_site_eV": 0.86, "neighbours_there_Å": "H 1.61, H 1.62, H 1.64, H 1.67, N 2.24, Si 2.25, N 2.33", "guest_moves_Å": 2.7, "film's_largest_move_Å": 1.6, "lesser_sites_passed": 1}, {"top_eV": 3.97, "top_is": "the highest point of a pull or a band, as no saddle converged", "neighbours_at_the_top_Å": "H 1.56, H 1.58, H 1.60, N 2.13, Si 2.24", "next_site_eV": 0.75, "neighbours_there_Å": "H 1.60, H 1.65, H 1.65, H 1.68, H 1.78, Si 2.30, N 2.44", "guest_moves_Å": 2.9, "film's_largest_move_Å": 3.6, "lesser_sites_passed": 2}, {"top_eV": 4.85, "top_is": "the highest point of a pull or a band, as no saddle converged", "neighbours_at_the_top_Å": "H 1.61, H 1.64, H 1.65, N 2.11, H 2.26, Si 2.40, N 2.56", "next_site_eV": 3.05, "neighbours_there_Å": "H 1.61, H 1.61, N 2.15, Si 2.21, N 2.29, H 2.31, N 2.33", "guest_moves_Å": 3.3, "film's_largest_move_Å": 3.0, "lesser_sites_passed": 2}, {"top_eV": 5.01, "neighbours_at_the_top_Å": "H 1.53, H 1.60, N 2.14, Si 2.46, N 2.56, Si 2.75", "next_site_eV": 3.39, "neighbours_there_Å": "H 1.58, H 1.61, N 2.18, N 2.33, N 2.34, Si 2.45, Si 2.55", "guest_moves_Å": 0.4, "film's_largest_move_Å": 2.2, "lesser_sites_passed": 2}, {"top_eV": 4.61, "neighbours_at_the_top_Å": "H 1.56, H 1.57, N 2.19, N 2.46, Si 2.53", "next_site_eV": 3.18, "neighbours_there_Å": "H 1.57, H 1.61, N 2.19, N 2.21, N 2.32, N 2.40, Si 2.46", "guest_moves_Å": 1.5, "film's_largest_move_Å": 1.4}], "film's_bonds_changed_at_the_end": {"made": {"Si–N": 1}}, "lasting_change_in_the_film_eV": 1.28}}, "cell 2": {"search": "8 paths that a learned potential proposed, 263 pulls (84 of them drawing together atoms of the film that had lost a bond) and 17 bands met 246 sites and 33 converged saddles, in 17,083 force calls, of which the last 7,727 gained little or nothing.", "barrier_eV": {"r²SCAN+rVV10": 6.3, "PBEsol": 6.44, "HSE06": 6.27, "DD-PBE0": 6.28}, "r²SCAN": {"lowest_site": {"film's_bonds_changed": {"broken": {"Si–N": 1, "N–H": 1}, "made": {"Si–N": 1}}, "neighbours_Å": "H 1.61, H 1.67, N 2.13, N 2.21, N 2.23, N 2.29", "guest's_Bader_charge_e": 0.6, "cell's_moment_μB": 0, "highest_filled_level": {"over_the_film's_valence_edge_eV": 0.54, "share_on_the_guest": 0.55}, "lowest_empty_level": {"over_the_film's_valence_edge_eV": 3.72, "share_on_the_guest": 0.44}, "film's_strain_energy_eV": 7.79, "atoms_within_3.6_Å_of_the_guest_xyz": "H -0.26 1.37 -0.80; H -0.40 -1.00 1.27; N -0.29 1.35 1.62; N -2.19 0.06 -0.30; N 1.81 1.29 -0.11; N 0.09 -2.00 -1.10; Si 1.36 -0.96 1.84; Si 0.46 0.84 -2.41; H -2.46 0.81 0.35; Si 0.90 2.33 1.01; Si 1.73 -2.36 -0.54; Si -2.34 0.57 -2.08; Si 3.18 0.22 0.03; Si -0.30 -1.63 -2.78; N 1.58 -2.58 1.15; Si -2.98 -1.46 0.34; N -1.08 1.55 -2.81; N 0.40 3.35 -0.30; N 2.88 0.03 1.82; N 3.06 -1.29 -0.83; N -1.89 -0.96 -2.68; N -1.89 -2.82 0.61; N 0.70 -0.46 -3.47"}, "highest_top": {"distance_from_the_lowest_site_Å": 5.9, "film's_bonds_changed_since_then": {"broken": {"Si–N": 3}, "made": {"Si–N": 1, "N–H": 1}}, "neighbours_Å": "N 1.94, Si 2.19, N 2.21, Si 2.25", "guest's_Bader_charge_e": -0.52, "cell's_moment_μB": 0.0, "highest_filled_level": {"over_the_film's_valence_edge_eV": 1.79, "share_on_the_guest": 0.59}, "lowest_empty_level": {"over_the_film's_valence_edge_eV": 3.27, "share_on_the_guest": 0.57}, "film's_strain_energy_eV": 6.73, "atoms_within_3.6_Å_of_the_guest_xyz": "N 0.08 0.40 1.90; Si -1.11 -1.84 -0.47; N 1.48 -1.38 -0.88; Si 1.78 0.23 -1.36; Si -1.35 -0.58 1.99; N -1.31 -0.89 -2.18; Si 0.97 1.86 2.01; N 0.88 0.93 -2.63; N -1.74 -2.07 1.16; N -2.72 0.38 1.36; N 0.72 2.98 0.67; H 0.68 1.93 -2.52; N 3.10 1.01 -0.57; H 1.50 2.96 0.01; Si -0.35 -0.06 -3.36"}, "hops": [{"top_eV": 4.11, "neighbours_at_the_top_Å": "H 1.55, N 1.92, N 1.93, H 2.14, Si 2.44", "next_site_eV": 1.46, "neighbours_there_Å": "H 1.57, H 1.63, N 2.15, N 2.21, N 2.22, H 2.24, Si 2.28", "guest_moves_Å": 3.2, "film's_largest_move_Å": 3.9, "lesser_sites_passed": 1}, {"top_eV": 3.66, "neighbours_at_the_top_Å": "H 1.55, H 1.69, N 2.16, N 2.18, Si 2.34, N 2.64", "next_site_eV": 1.57, "neighbours_there_Å": "H 1.58, H 1.86, N 2.14, N 2.22, N 2.22, N 2.44", "guest_moves_Å": 1.9, "film's_largest_move_Å": 2.7, "lesser_sites_passed": 1}, {"top_eV": 4.18, "neighbours_at_the_top_Å": "N 2.15, N 2.25, N 2.30, Si 2.36, Si 2.52, N 2.68", "next_site_eV": 2.81, "neighbours_there_Å": "N 1.91, N 2.18, N 2.24, Si 2.25, Si 2.33", "guest_moves_Å": 2.1, "film's_largest_move_Å": 1.7, "lesser_sites_passed": 2}, {"neighbours_at_the_top_Å": "N 1.94, Si 2.19, N 2.21, Si 2.25", "next_site_eV": 2.18, "neighbours_there_Å": "N 2.12, N 2.16, N 2.24, Si 2.29, Si 2.33, N 2.38, Si 2.49", "guest_moves_Å": 2.9, "film's_largest_move_Å": 1.4, "lesser_sites_passed": 1}, {"top_eV": 5.11, "top_is": "the highest point of a pull or a band, as no saddle converged", "neighbours_at_the_top_Å": "N 2.07, H 2.08, Si 2.16, N 2.55", "next_site_eV": 2.82, "neighbours_there_Å": "N 2.19, N 2.23, Si 2.27, N 2.35, N 2.37, N 2.69", "guest_moves_Å": 2.5, "film's_largest_move_Å": 1.7}, {"top_eV": 4.54, "neighbours_at_the_top_Å": "N 2.13, N 2.21, Si 2.31, N 2.31, N 2.63", "next_site_eV": 4.03, "neighbours_there_Å": "N 2.07, N 2.16, N 2.30, Si 2.33, N 2.34, Si 2.43, Si 2.49", "guest_moves_Å": 1.3, "film's_largest_move_Å": 0.9, "lesser_sites_passed": 1}], "film's_bonds_changed_at_the_end": {"broken": {"Si–N": 1}, "made": {"Si–N": 1, "N–H": 1}}, "lasting_change_in_the_film_eV": -1.65}}, "cell 3": {"search": "10 paths that a learned potential proposed, 605 pulls (160 of them drawing together atoms of the film that had lost a bond) and 32 bands met 294 sites and 92 converged saddles, in 27,964 force calls, of which the last 7,716 gained little or nothing.", "barrier_eV": {"r²SCAN": 3.03, "r²SCAN+rVV10": 3.0, "PBEsol": 2.73, "HSE06": 3.14, "DD-PBE0": 3.18}, "r²SCAN": {"lowest_site": {"film's_bonds_changed": {"broken": {"Si–N": 1}, "made": {"Si–N": 1}}, "neighbours_Å": "H 1.65, N 2.10, N 2.11, Si 2.26", "guest's_Bader_charge_e": -0.4, "cell's_moment_μB": 0, "highest_filled_level": {"over_the_film's_valence_edge_eV": 0.63, "share_on_the_guest": 0.64}, "lowest_empty_level": {"over_the_film's_valence_edge_eV": 3.43, "share_on_the_guest": 0.41}, "film's_strain_energy_eV": 4.8, "atoms_within_3.6_Å_of_the_guest_xyz": "H 0.89 -0.91 1.05; N -0.75 1.72 -0.94; N 0.79 -0.06 -1.95; Si -2.10 -0.75 0.36; Si 0.70 -2.19 -0.34; H -0.65 2.44 -0.23; N -1.60 -0.53 2.03; H -0.90 -1.24 2.22; Si 0.61 1.77 -2.37; H 2.00 1.46 1.74; Si 2.49 -0.56 -1.63; N -0.27 -2.59 -1.78; N 3.11 0.55 -0.44; Si -0.08 -1.33 -2.96; N 2.41 -2.13 -0.93; N -2.30 -2.49 0.22; H 0.49 -3.33 0.56; N 1.65 2.77 -1.29; N -3.52 0.32 0.23"}, "highest_top": {"distance_from_the_lowest_site_Å": 8.0, "film's_bonds_changed_since_then": {"broken": {"Si–N": 1, "Si–H": 1}, "made": {"Si–N": 1}}, "neighbours_Å": "H 1.58, N 2.00, H 2.25, N 2.30, Si 2.39, N 2.50", "guest's_Bader_charge_e": 0.05, "cell's_moment_μB": 0, "highest_filled_level": {"over_the_film's_valence_edge_eV": 1.46, "share_on_the_guest": 0.55}, "lowest_empty_level": {"over_the_film's_valence_edge_eV": 2.69, "share_on_the_guest": 0.35}, "film's_strain_energy_eV": 6.23, "atoms_within_3.6_Å_of_the_guest_xyz": "H 0.27 -1.53 -0.32; N 1.85 -0.03 0.75; H -1.83 1.28 0.34; N -1.62 1.50 -0.64; Si -2.16 -0.93 0.45; N 0.47 1.93 1.52; H 2.40 -0.89 0.77; Si 2.47 1.07 -0.66; Si 0.95 -1.05 -2.46; Si 1.59 0.80 2.34; N -2.64 -0.82 -1.23; N 2.15 0.37 -2.18; H -1.44 0.78 2.63; H -0.26 2.19 2.17; H -0.52 -2.18 2.28; H -0.22 -2.87 -1.62; N -0.41 -2.31 -2.46; Si -2.91 0.79 -1.66; N 2.01 2.77 -0.57; N -3.27 0.26 1.21; Si 0.84 3.39 0.55"}, "hops": [{"top_eV": 2.5, "neighbours_at_the_top_Å": "H 1.56, N 2.08, Si 2.27, H 2.32", "next_site_eV": 0.19, "neighbours_there_Å": "H 1.58, H 1.65, H 1.79, Si 2.26, N 2.36, Si 2.39", "guest_moves_Å": 2.5, "film's_largest_move_Å": 2.1, "lesser_sites_passed": 4}, {"top_eV": 2.56, "neighbours_at_the_top_Å": "H 1.56, H 1.57, Si 2.24, Si 2.26, N 2.31", "next_site_eV": 1.37, "neighbours_there_Å": "H 1.58, H 1.59, H 1.77, Si 2.18, N 2.25, Si 2.30", "guest_moves_Å": 1.6, "film's_largest_move_Å": 3.1}, {"top_eV": 2.32, "top_is": "the highest point of a pull or a band, as no saddle converged", "neighbours_at_the_top_Å": "H 1.58, H 1.76, H 2.07, Si 2.19, N 2.50", "next_site_eV": 1.32, "neighbours_there_Å": "H 1.57, H 1.93, Si 2.18, N 2.21, N 2.25", "guest_moves_Å": 1.5, "film's_largest_move_Å": 2.8}, {"top_eV": 2.71, "neighbours_at_the_top_Å": "N 2.06, N 2.29, Si 2.43, Si 2.43, N 2.45", "next_site_eV": 1.58, "neighbours_there_Å": "H 1.60, N 2.15, N 2.28, H 2.31, N 2.33, Si 2.35, Si 2.50", "guest_moves_Å": 5.6, "film's_largest_move_Å": 2.3, "lesser_sites_passed": 10}, {"top_eV": 3.03, "neighbours_at_the_top_Å": "H 1.58, N 2.00, H 2.25, N 2.30, Si 2.39, N 2.50", "next_site_eV": 1.21, "neighbours_there_Å": "H 1.59, H 1.63, H 1.88, N 2.18, N 2.23, Si 2.32, Si 2.49", "guest_moves_Å": 1.9, "film's_largest_move_Å": 1.6, "lesser_sites_passed": 1}, {"top_eV": 2.37, "neighbours_at_the_top_Å": "H 1.59, H 1.64, Si 2.26, N 2.31, N 2.31, Si 2.38, N 2.48, Si 2.61", "next_site_eV": 1.77, "neighbours_there_Å": "H 1.60, N 2.13, N 2.31, Si 2.38, N 2.42, N 2.44, Si 2.49", "guest_moves_Å": 1.6, "film's_largest_move_Å": 2.1, "lesser_sites_passed": 3}], "film's_bonds_changed_at_the_end": {"broken": {"Si–N": 1, "Si–H": 1}, "made": {"Si–N": 1}}, "lasting_change_in_the_film_eV": 0.04}}, "cell 4": {"search": "18 paths that a learned potential proposed, 1576 pulls (652 of them drawing together atoms of the film that had lost a bond) and 41 bands met 1027 sites and 134 converged saddles, in 92,760 force calls, of which the last 15,316 gained little or nothing. It had gone on from a lower site that was found after it first ended.", "barrier_eV": {"r²SCAN": 6.39, "r²SCAN+rVV10": 6.28, "PBEsol": 6.25, "HSE06": 6.48, "DD-PBE0": 6.52}, "r²SCAN": {"lowest_site": {"film's_bonds_changed": {"broken": {"Si–H": 3, "Si–N": 4}, "made": {"Si–N": 4, "Si–H": 1}}, "neighbours_Å": "H 1.58, H 1.62, N 2.09, Si 2.33, N 2.64", "guest's_Bader_charge_e": -0.34, "cell's_moment_μB": 0, "highest_filled_level": {"over_the_film's_valence_edge_eV": 0.49, "share_on_the_guest": 0.54}, "lowest_empty_level": {"over_the_film's_valence_edge_eV": 3.41, "share_on_the_guest": 0.35}, "film's_strain_energy_eV": 5.02, "atoms_within_3.6_Å_of_the_guest_xyz": "H 1.02 1.12 -0.43; H 0.93 -1.21 0.54; N -1.42 1.50 0.28; Si 0.97 0.48 2.06; Si 1.60 -1.36 -1.21; Si -2.50 0.21 0.39; N -1.93 -1.30 1.25; H 0.81 1.49 -2.23; Si -0.55 -1.86 2.13; N -2.90 -0.33 -1.23; N 2.66 0.54 1.63; N 0.28 -0.77 3.08; N 3.25 -0.93 -0.69; Si -1.24 3.21 0.37; N -0.98 -0.72 -3.32; N 1.54 -3.10 -0.89"}, "highest_top": {"distance_from_the_lowest_site_Å": 3.0, "film's_bonds_changed_since_then": {"broken": {"Si–N": 1}, "made": {"Si–H": 1, "Si–N": 1}}, "neighbours_Å": "H 1.57, N 2.10, N 2.28, H 2.31, Si 2.52, N 2.75", "guest's_Bader_charge_e": 0.54, "cell's_moment_μB": 0, "lowest_empty_level": {"over_the_film's_valence_edge_eV": 2.89, "share_on_the_guest": 0.62}, "film's_strain_energy_eV": 4.96, "atoms_within_3.6_Å_of_the_guest_xyz": "H -1.02 -0.88 -0.80; N 0.24 1.25 -1.67; N -1.49 1.50 0.85; H 1.59 1.31 1.03; Si -1.21 2.01 -0.91; H -0.04 0.72 -2.50; N 1.35 -2.06 -1.22; H -2.68 -1.21 -0.38; Si 2.86 0.56 0.62; N 2.68 -1.06 1.11; H -1.60 -0.65 -2.75; Si -3.07 0.60 0.95; Si 1.92 1.85 -1.91; N 3.06 0.77 -1.10; N -3.40 -0.51 -0.33; N -0.81 0.48 3.33; Si 2.59 -2.30 -0.07; Si -1.11 2.01 2.61"}, "hops": [{"top_eV": 6.39, "neighbours_at_the_top_Å": "H 1.57, N 2.10, N 2.28, H 2.31, Si 2.52, N 2.75", "next_site_eV": 2.4, "neighbours_there_Å": "H 1.58, Si 2.25, N 2.32, N 2.37", "guest_moves_Å": 4.8, "film's_largest_move_Å": 5.8, "lesser_sites_passed": 3}, {"top_eV": 4.28, "neighbours_at_the_top_Å": "H 1.56, N 2.10, Si 2.29", "next_site_eV": 2.02, "neighbours_there_Å": "H 1.61, N 2.12, N 2.28, Si 2.29, Si 2.33, N 2.36", "guest_moves_Å": 1.6, "film's_largest_move_Å": 0.9, "lesser_sites_passed": 4}, {"top_eV": 5.81, "top_is": "the highest point of a pull or a band, as no saddle converged", "neighbours_at_the_top_Å": "H 1.61, N 2.05, H 2.27, Si 2.43", "next_site_eV": 1.69, "neighbours_there_Å": "H 1.58, N 2.00, Si 2.31, N 2.33, Si 2.38", "guest_moves_Å": 0.5, "film's_largest_move_Å": 2.0, "lesser_sites_passed": 1}, {"top_eV": 5.95, "top_is": "the highest point of a pull or a band, as no saddle converged", "neighbours_at_the_top_Å": "H 1.57, N 2.12, H 2.17, Si 2.33, Si 2.89", "next_site_eV": 2.8, "neighbours_there_Å": "H 1.62, N 1.92, Si 2.27, Si 2.36, N 2.63", "guest_moves_Å": 2.4, "film's_largest_move_Å": 2.2}, {"top_eV": 5.18, "neighbours_at_the_top_Å": "H 1.66, N 2.10, N 2.11, Si 2.20, Si 2.39", "next_site_eV": 2.46, "neighbours_there_Å": "H 1.58, H 1.59, N 2.25, Si 2.27, N 2.42, Si 2.48", "guest_moves_Å": 3.0, "film's_largest_move_Å": 1.9, "lesser_sites_passed": 5}, {"top_eV": 5.4, "top_is": "the highest point of a pull or a band, as no saddle converged", "neighbours_at_the_top_Å": "H 1.54, H 1.63, N 2.18, Si 2.24, Si 2.41, Si 2.47, N 2.57", "next_site_eV": 2.14, "neighbours_there_Å": "H 1.59, H 1.59, H 1.64, Si 2.33, N 2.61, N 2.74, Si 2.78", "guest_moves_Å": 2.1, "film's_largest_move_Å": 1.9}], "film's_bonds_changed_at_the_end": {"broken": {"Si–H": 1}, "made": {"Si–H": 1, "Si–N": 1}}, "lasting_change_in_the_film_eV": 0.64}}}, "doubts": ["Some of these results are doubtful; see the notes after them."], "notes_on_the_results": {"doubts": ["In cell 1 the guest leaves the film damaged, so a lower way probably exists, which may be a collective one.", "At the lowest site in cell 4, the guest binds to or undoes a flaw of the cell's own (N with 2 bonds), which may hold some of the charge, and may be rarer in a real film."]}, "run_times": ["further relaxations at one charge, in r²SCAN at the searches' cutoff, in our DFT code, 4 runs (133 atoms): 81 to 101 s each on one H100.", "a stretch of the search for hops, in r²SCAN at the searches' cutoff, in our DFT code, 14 runs (133 atoms): 346 to 3,722 s each on one H100.", "searches for saddles and their ends with a learned potential, and not DFT, 10 runs (133 atoms): 330 to 857 s each on one shared H100.", "bands that could complete a lower chain, in r²SCAN at the searches' cutoff, in our DFT code, 7 runs (133 atoms): 71 to 130 s each on one H100.", "single points in r²SCAN, with the search for lower states, in our DFT code, 17 runs (132 to 133 atoms): 44 to 1,256 s each on 8 vCPUs (AMD EPYC 9755).", "single points in r²SCAN, then r²SCAN+rVV10, then PBEsol, with the search for lower states, in our DFT code, 9 runs (133 atoms): 175 to 540 s each on 8 vCPUs (AMD EPYC 9755).", "single points in HSE06, then DD-PBE0, with the search for lower states, in our DFT code, 9 runs (133 atoms): 29 to 48 s each on one H100.", "relaxations of the film with the guest taken out, in r²SCAN at the searches' cutoff, in our DFT code, 5 runs (132 atoms): 213 to 295 s each on 4 vCPUs (AMD EPYC 9755).", "saddles from proposed paths, in r²SCAN at the searches' cutoff, in our DFT code, 4 runs (133 atoms): 249 to 299 s each on one H100."]}